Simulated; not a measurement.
{"formula": "CaAu9Al2", "space_group": "I4_1/amd", "property": "Mössbauer parameters", "of": {"nucleus": "197Au"}, "method": {"name": "r²SCAN", "program": "dft", "known_error": "Those of linear gold(I) were 11 to 38% too small, and those of square-planar gold(III) up to 1.9 mm/s off, most of all where the measured one is near zero."}, "notes": ["Spin–orbit coupling is left out, which can move the gradients at and beside Au. In our tests it moved some heavy elements' by next to nothing, and Bi's in Bi₂Se₃ by over half."], "values": {"sites": {"Au1": {"isomer_shift_mm_per_s": null, "quadrupole_splitting_mm_per_s": 0.45, "Vzz_1e21_V_per_m2": 4.24, "asymmetry": 0, "Vzz_axis": "along c"}, "Au2": {"isomer_shift_mm_per_s": null, "quadrupole_splitting_mm_per_s": -0.72, "Vzz_1e21_V_per_m2": -6.66, "asymmetry": 0.38, "Vzz_axis": "at 83° to its shortest bond (to Al)"}}}, "structure": {"origin_choice": 2, "cell": {"a": 11.246, "c": 7.047}, "sites": [["Ca", "4a", 0, 0.75, 0.125], ["Au", "4b", 0, 0.25, 0.375], ["Au", "32i", 0.1213, 0.057, 0.1755], ["Al", "8d", 0, 0, 0.5]], "relaxed_in": "r²SCAN", "starting_structure": "a calculated one from the Alexandria database"}, "ground_state": {"method": "r²SCAN", "program": "dft", "energy_above_hull_meV_per_atom": 40, "magnetic_order": "none"}, "notes_on_the_results": {"notes": ["The parameters are for atoms at rest. Velocities are for the γ ray of 77.3 keV. The splitting has the sign of eQVzz, for the ground level's tabulated quadrupole moment Q of +547 mb (Stone, IAEA, INDC(NDS)-0833, 2021). A site's number counts its element's sites in the structure's order.", "At Au1 the isomer shift comes out as −0.37 mm/s.", "At Au2 the isomer shift comes out as +1.53 mm/s.", "By Löwdin's projections in the DFT code, Au1's d orbitals hold 9.71 electrons, and dxy + dx²−y² − (dxz + dyz)/2 − dz² is −0.04, with z along the axis of Vzz; Au2's d orbitals hold 9.70 electrons, and dxy + dx²−y² − (dxz + dyz)/2 − dz² is 0.00, with z along the axis of Vzz. These counts move charge from anions to cations, so they compare only between sites with like neighbours, and to about 0.03 electron. A positive imbalance makes Vzz more positive, but uneven p orbitals, which aren't counted, often outweigh it.", "The isomer shift is against a source in Pt, from the density at the nucleus by a straight line that is fitted to the measured shifts of 12 sites. It misses those by nearly a fifth of their range, so the shift isn't given as a value."]}, "run_times": {"this_property": ["r²SCAN single point with electric field gradients (24 atoms, 500 k-points): 2.6 min on 4 vCPUs (Intel Xeon).", "r²SCAN single point with electric field gradients on a coarser k-mesh as a check (24 atoms, 256 k-points): 69 s on 4 vCPUs (Intel Xeon).", "r²SCAN single point (24 atoms, 256 k-points): 24 s on 16 vCPUs (AMD EPYC).", "Together these used 22 vCPU-minutes."]}}